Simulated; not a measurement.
{"formula": "Ti2InGa", "space_group": "P4/mmm", "property": "Bader charges", "method": {"name": "r²SCAN, with Bader's analysis of the density", "program": "our DFT code", "known_error": "In our tests on over 100 crystals, our DFT code's and VASP's mean charges of an element differed by 0.01 e in the median, and by about 0.3 e at most, in perchlorates, where our DFT code's match a calculation with all the electrons."}, "notes": ["A Bader charge is not an oxidation state: in a salt it's usually smaller, and in an alloy it also counts how the atoms share the space.", "Our own script averages the atoms' charges, and gives any maximum of the density on a bond between two like atoms of a non-metal or metalloid to those atoms.", "Electrons between the atoms, as in an electride, count as an atom's unless the density has a maximum there."], "caution": "The crystal's structure or ground state is in some doubt; see the notes after the results.", "values": {"mean_charges_e": {"Ti": 0.89, "In": -0.83, "Ga": -0.95}, "mean_basin_volumes_Å3": {"Ti": 13.0, "In": 22.5, "Ga": 20.4}}, "structure": {"cell": {"a": 4.079, "c": 4.137}, "sites": [["Ti", "2e", 0, 0.5, 0.5], ["In", "1a", 0, 0, 0], ["Ga", "1c", 0.5, 0.5, 0]], "relaxed_in": "r²SCAN", "starting_structure": "a calculated one from the Alexandria database"}, "ground_state": {"method": "r²SCAN", "program": "our DFT code", "energy_above_hull_meV_per_atom": 64, "magnetic_order": "none"}, "notes_on_the_results": {"notes": ["The remaining notes are on the crystal's structure and ground state.", "Another structure of this formula, one from OQMD in space group P4/mmm too but with its atoms arranged differently, lies 40 meV per atom below the crystal."]}, "run_times": {"this_property": ["Our DFT code, r²SCAN single point with Bader charges (4 atoms, 3,136 k-points): 30 s on 4 vCPUs (Intel Xeon)."]}}